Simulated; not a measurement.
{"formula": "CoF3", "space_group": "C2/m", "property": "relaxed structure and formation energy", "method": {"name": "r²SCAN+U+rVV10 (U = 2.3 eV on Co)", "program": "dft", "known_error": "On oxides and halides with a U in our tests, it missed measured formation enthalpies by 0.03 eV per atom and volumes by 2% on average; but in 131 F-rich crystals, r²SCAN+rVV10, mostly without a U, made every volume smaller than the measured one, by 6% on average. Its competing phases and elements may have used any of our builds. Put on one zero, their energies agreed within 0.13 meV per atom in nine of ten, but about one magnetic run in fifty ended in another state."}, "notes": ["The hull is built from a list of measured and predicted phases of these elements, in the same method. Most of those were relaxed by a learned potential and then loosely by DFT, which in a few left the potential's cell as it was.", "The energies of the metals with a U, and of O₂, F₂ and Cl₂, each have a shift that is fitted to measured formation enthalpies.", "In our tests on fluorides of Cr and Co, the method favoured the metal's higher valence by about 0.2 eV per metal atom, which bears on the energy above the hull.", "A label such as F1 counts that element's sites, in the structure's order.", "The formation energy is relative to Co's fitted energy and F₂'s fitted energy.", "Its gap is called direct or indirect in the zone of the magnetic cell, which is twice as large as the crystal's primitive cell and folds its bands.", "In our tests on five chlorides and bromides, the gap in r²SCAN with a U was up to 1.5 eV too narrow. We have tested no fluoride, whose gap may be several eV too narrow.", "r²SCAN+U+rVV10 can choose the wrong magnetic order, or give one to a crystal that really has none."], "caution": "Some of these results are doubtful; see the notes after them.", "structure": {"cell": {"a": 5.005, "b": 9.286, "c": 4.602, "beta": 108.32}, "sites": [["Co", "4g", 0, 0.1583, 0], ["F", "4i", 0.2024, 0, 0.239], ["F", "8j", 0.2393, 0.1852, 0.7704]], "relaxed_in": "r²SCAN+U+rVV10 (U = 2.3 eV on Co)", "before_relaxation": {"source": "a calculated one from the Open Quantum Materials Database", "space_group": "C2/m", "cell": {"a": 4.742, "b": 8.201, "c": 4.449, "beta": 111.06}, "sites": [["Co", "4g", 0, 0.1664, 0], ["F", "4i", 0.2349, 0, 0.2431], ["F", "8j", 0.2464, 0.1728, 0.7598]]}}, "values": {"formation_energy_eV_per_atom": -2.023, "energy_above_hull_meV_per_atom": 91, "band_gap_eV": 2.6, "gap_is_direct": false, "least_direct_gap_eV": 2.61, "density_g_per_cm3": 3.79, "volume_Å3_per_atom": 12.69, "magnetic_order": "antiferromagnetic", "kind_of_order_is_decided_in_this_method": true, "net_moment_μB_per_formula_unit": 0.0, "dimensions_of_bonding": 2, "is_polar": false, "nearest_neighbours_Å": {"Co–F": 1.85}, "neighbours": {"Co": "6 F (2 at 1.85, 2 at 1.92 and 2 at 2.02 Å) [CoF₆ octahedron, angles 77 to 97°]", "F1": "2 Co at 1.92 Å (100° apart)", "F2": "2 Co at 1.85 and 2.02 Å (103° apart)"}, "shortest_distances_of_other_pairs_Å": {"Co–Co": 2.94}, "lowest_mixture_of_other_formulas": [{"formula": "Co2F7", "space_group": "C2/c", "share_of_atoms": 0.75, "formation_energy_eV_per_atom": -1.857, "structure_is_from": "our own calculations"}, {"formula": "CoF2", "space_group": "P4_2/mnm", "share_of_atoms": 0.25, "formation_energy_eV_per_atom": -2.341, "structure_is_from": "the Materials Project"}], "energy_above_that_mixture_meV_per_atom": -45}, "measured": ["Measured on CoF3 (phase not stated): density 3.88 g/cm³ (hexagonal crystals).", "Measured on CoF3 (R-3c): density 3.89 g/cm³ (293 K).", "Measured on CoF3 (hexagonal, R-3c): formation enthalpy -789.9 kJ/mol (298 K).", "Measured on CoF3 (R-3c): formation enthalpy -790.36 kJ/mol, or -2.0479 eV/atom (298.15 K, fluorination reaction calorimetry).", "Measured on CoF3 (R-3c): formation enthalpy -790 kJ/mol, or -2.05 eV/atom (298 K).", "Measured on CoF3 (R-3c): volume 12.09 Å³/atom (diffraction)."], "notes_on_the_results": {"notes": ["DFT reaches this structure both by itself and after a learned potential has taken the relaxation's first steps. No distortion of lower symmetry was looked for, except any that an order of spins or orbitals brings, so the crystal may be unstable against one.", "Through its 6 F, Co shares edges with 3 Co.", "The strongest bonds, judged by their lengths, form layers, and the shortest contact between those is F–F at 2.80 Å.", "The crystal lies 91 meV per atom above another structure of this formula, in space group C2/c. That structure has a formation energy of −2.114 eV per atom and 11.4 Å³ per atom, and is listed with 8 atoms in its primitive cell. On its own mesh of k-points, that structure's gap is 2.4 eV in r²SCAN+U+rVV10 (a full calculation may find another magnetic order, and a gap that differs by about 1 eV).", "Occupations of the d shells' natural orbitals, out of 1 for each spin, with U = 2.3 eV on Co: Co, majority 1.00 × 3, 0.99 × 2 and minority 1.00, 0.31, 0.19, 0.13, 0.11.", "The electrons with a U may settle in several states, and this is the lowest that a search found in this cell."]}, "run_times": {"relaxation_and_ground_state": ["The learned potential PET-OMat, first guess at the structure, which DFT may not use (8 atoms): 12 s on 4 vCPUs (AMD EPYC).", "r²SCAN+U+rVV10 single point, 19 runs: from 4 s (8 atoms, 80 k-points, light settings) to 1.8 min (8 atoms, 192 k-points, spin-polarised, light settings) on 4 vCPUs, summing to 7.8 min.", "r²SCAN+U+rVV10 single point, 11 runs (16 atoms, spin-polarised, light settings): from 9 s (100 k-points) to 14 s (96 k-points) on 16 vCPUs, summing to 2.0 min.", "r²SCAN+U+rVV10 search for the lowest filling of the orbitals, 4 runs (spin-polarised, light settings): from 33 s (16 atoms, 12 k-points) to 4.2 min (8 atoms, 3×3×3 k-mesh) on 4 vCPUs, summing to 10 min.", "r²SCAN+U+rVV10 relaxation, 12 runs: from 11 s (16 atoms, 48 k-points, spin-polarised, 2 steps) to 32 s (16 atoms, 60 k-points, spin-polarised, 14 steps) on 16 vCPUs, summing to 4.2 min.", "r²SCAN+U+rVV10 relaxation, 2 runs (8 atoms, 80 k-points, 6 steps): 8 to 9 s each on 4 vCPUs.", "r²SCAN+U+rVV10 single point with band energies, 2 runs (16 atoms, 176 k-points, spin-polarised): 16 s (bands at 59 k-points) and 18 s (bands at 115 k-points) on 16 vCPUs (AMD EPYC).", "Together these used 3.1 vCPU-hours."]}}